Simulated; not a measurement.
{"formula": "Ba3TiS5", "space_group": "I4/mcm", "property": "point defect", "of": {"defect": "Ba vacancy", "site": ["Ba", "8h", 0.1612, 0.6612, 0]}, "method": {"name": "HSE06 supercell at one k-point, with the atoms held where r²SCAN+rVV10 left them after a search in PBEsol, and corrected for its size", "program": "VASP 6.6.1, with our DFT code for the band gap and the permittivities, and pydefect 0.10.1 for the correction", "known_error": "This sort of defect wasn't checked systematically, but donors' levels deeper than 0.1 eV were 0.3 eV from measured ones on average, and anion vacancies' 0.5 eV; it binds localised holes less deeply than our study in r²SCAN, by up to 2 eV in the widest gaps."}, "notes": ["Charges from +2 to −2 were calculated, in a supercell of 72 atoms whose images lie 11.9 Å apart. There, at one mean-value k-point, away from Γ, VASP relaxed 37 defect structures with PBEsol, and then, with r²SCAN+rVV10, the best at each charge that the defect held. A relaxation stops, often at its first step in the second functional, once it is predicted to gain under 4 meV more in the first or 8 meV in the second, and that gain is counted. One that runs out of steps may have up to 50 meV left. The size correction (after Kumagai and Oba) uses a static permittivity of 14 to 24 by axis. Of two sites it is on the one that is lowest at a charge of −2, by 0.26 eV in PBEsol. Its other charges were started only there, and on another site its levels may differ.", "VASP then ran HSE06 on six of the defect's structures and on the perfect cell, with the atoms held. Those are the states that were stable in r²SCAN or might become so, and the hybrid hasn't tested any other charge. The valence-band top is the perfect cell's highest level, moved by r²SCAN's step from its k-point to the true top, and the gap of 2.2 eV is HSE06's by our DFT code.", "At a charge of 0 or above, the vacancy's holes can bond the anions around it in many ways. So further starting structures brought those anions together, or moved one towards the empty site. The most promising new structures, if any, were also relaxed in r²SCAN+rVV10, and count where it finds them clearly lower. A still lower one isn't ruled out.", "Only the nearest neighbours are listed, so longer bonds may be left out.", "The remaining notes are on the crystal's structure and ground state.", "The gap in r²SCAN+rVV10 is typically 20 to 30% too narrow, by our tests."], "values": {"host_band_gap_eV": 2.21, "stable_charges": [2, 0, -2], "transition_levels": [{"charges": "+2/0", "above_valence_band_eV": 0.72, "below_conduction_band_eV": 1.49}, {"charges": "0/-2", "above_valence_band_eV": 0.89, "below_conduction_band_eV": 1.32}]}, "structure": {"cell": {"a": 8.421, "c": 13.869}, "sites": [["Ba", "4a", 0, 0, 0.25], ["Ba", "8h", 0.1612, 0.6612, 0], ["Ti", "4b", 0, 0.5, 0.25], ["S", "4c", 0, 0, 0], ["S", "16l", 0.1492, 0.6492, 0.3478]], "relaxed_in": "r²SCAN+rVV10", "starting_structure": "a measured one from the Crystallography Open Database"}, "ground_state": {"method": "r²SCAN+rVV10", "program": "our DFT code", "energy_above_hull_meV_per_atom": 0, "magnetic_order": "none"}, "notes_on_the_results": {"notes": ["As the Fermi level rises through the gap, the defect's charge goes from +2 to 0, then −2. (+2/0) lies 0.72 eV above the valence-band top and 1.49 eV below the conduction-band bottom. It takes more than one electron at once (negative U), and there the charge +1 lies 0.12 eV higher. (0/−2) lies 0.89 eV above the valence-band top and 1.32 eV below the conduction-band bottom. It takes more than one electron at once (negative U), and there the charge −1 lies 0.37 eV higher.", "Counting from the valence-band top, the study from r²SCAN+rVV10's energies, in the same gap, has (+2/0) at 0.67 eV; (0/−1) at 0.68 eV; (−1/−2) at 0.76 eV. That study's energy at a charge of −1 isn't plain r²SCAN's, whose self-interaction tends to spread a carrier. The trapped hole's energy is taken from its orbital, as calculated in the same structure without that carrier.", "At a charge of −2, its 8 nearest S (at first 3.09 to 3.36 Å away) move about 0.1 Å outwards. At a charge of 0, one S atom nearby moves 2.9 Å, and then has 1 S at 2.10 Å and 1 Ti at 2.49 Å. At a charge of +2, one S atom nearby moves 4.5 Å, into the empty site, and then has 2 S at 2.05 to 2.14 Å.", "With self-interaction taken out, the study in r²SCAN traps a hole 0.76 eV from the valence-band top, at a charge of −1. Methods can differ by half an eV or more on such a carrier, even on one structure."]}, "run_times": {"this_property": ["Our DFT code, r²SCAN single point, 2 runs (18 atoms): 11 s (3×3×3 k-mesh) and 15 s (75 k-points) on 4 vCPUs (AMD EPYC).", "Our DFT code, r²SCAN single point with band energies (18 atoms, 3×3×3 k-mesh, bands at 38 k-points): 11 s on 16 vCPUs (AMD EPYC).", "Our DFT code, r²SCAN single point with band energies, 2 runs (18 atoms): 17 s (75 k-points, bands at 4 k-points) and 19 s (3×3×3 k-mesh, bands at 17 k-points) on 4 vCPUs (AMD EPYC).", "Our DFT code, HSE06 single point with band energies (18 atoms, 3×3×3 k-mesh, bands at 3 k-points): 1.9 min on 16 vCPUs (AMD EPYC).", "Our DFT code, r²SCAN DFPT Γ-point phonons, permittivity and Born charges with their ground state (18 atoms, 32 k-points, further k-points of its own for the field's response): 56 s on 16 vCPUs (AMD EPYC).", "pydefect, finite-size charge corrections, 42 runs: 2 to 8 s each on 4 vCPUs (AMD EPYC), summing to 2.4 min.", "Its runs, timed or not, include those on the perfect crystal, and the semilocal search for the defect's structures."]}}